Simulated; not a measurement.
{"formula": "GaSiTe3", "space_group": "C2/m", "property": "spin–orbit splittings at the band edges", "method": {"name": "r²SCAN with spin–orbit coupling", "program": "dft", "known_error": "In our tests on 11 semiconductors with no atom heavier than tellurium, r²SCAN's split-off energies were typically 5% under the measured ones (in Carrier and Wei, arXiv:cond-mat/0403409), while its gaps are usually too narrow, and its spin splittings have had only one test against measurement (Sakano et al., arXiv:1205.3005)."}, "notes": ["The bands, and so the gap, were made self-consistent with spin–orbit coupling, with no atom moved.", "The crystal has an inversion, which with time reversal keeps every level twofold, so no band's spins are split.", "Coordinates of k are in the reciprocal axes of the conventional cell."], "caution": "The crystal's structure or ground state is in some doubt; see the notes after the results.", "structure": {"cell": {"a": 15.158, "b": 3.913, "c": 10.508, "beta": 98.85}, "sites": [["Ga", "4i", 0.0742, 0, 0.4666], ["Si", "4i", 0.4118, 0, 0.198], ["Te", "4i", 0.135, 0, 0.9516], ["Te", "4i", 0.3229, 0, 0.3821], ["Te", "4i", 0.4222, 0, 0.7251]], "relaxed_in": "r²SCAN+rVV10", "starting_structure": "a calculated one from the Alexandria database"}, "values": {"r²SCAN_gap_without_the_coupling_eV": 0.45, "r²SCAN_gap_with_the_coupling_eV": 0.43, "valence_top_at": "zone-boundary point k = (0, 0, 0.5)", "conduction_bottom_at": "zone-boundary point k = (0.5, 0.5, 0)", "valence_spin_splitting_meV": 0, "valence_spin_splitting_coefficient_α_eV_Å": 0, "conduction_spin_splitting_meV": 0, "conduction_spin_splitting_coefficient_α_eV_Å": 0}, "ground_state": {"method": "r²SCAN+rVV10", "program": "dft", "energy_above_hull_meV_per_atom": 102, "magnetic_order": "none"}, "notes_on_the_results": {"notes": ["Without the coupling, neither edge is a threefold level that lies clear of the other bands, so no split-off energy is given.", "The remaining notes are on the crystal's structure and ground state.", "Another structure of this formula, one built by analogy with a form of AlSiTe₃, in space group P-31m, lies 51 meV per atom below the crystal.", "In r²SCAN+rVV10, a gap as narrow as this crystal's is often half the real one, or less."]}, "run_times": {"this_property": ["r²SCAN single point, 2 runs (10 atoms): 8 s (36 k-points) and 14 s (120 k-points) on 4 vCPUs.", "r²SCAN single point with band energies (10 atoms, 80 k-points, bands at 133 k-points): 13 s on 16 vCPUs (AMD EPYC).", "r²SCAN single point with band energies (10 atoms, 80 k-points, bands at 42 k-points): 17 s on 4 vCPUs (AMD EPYC).", "r²SCAN+SOC single point with band energies (10 atoms, 60 k-points, with a search for the band edges over many further k-points): 16 s on 16 vCPUs (AMD EPYC).", "Together these used 10 vCPU-minutes."]}}